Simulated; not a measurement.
{"formula": "Cu2InF6", "space_group": "Pnnm", "property": "relaxed structure and formation energy", "method": {"name": "r²SCAN+U (U = 3 eV on Cu)", "program": "dft", "known_error": "On oxides, oxysalts and halides of mono- and divalent Cu in our tests, each left out of the fit of its elements' energies, it missed measured formation enthalpies by 0.02 eV per atom on average. Its competing phases and elements may have used one too. Put on one zero, their energies agreed within 0.13 meV per atom in nine of ten, but about one magnetic run in fifty ended in another state."}, "notes": ["A learned potential took the relaxation's first steps, and DFT finished it. No distortion of lower symmetry was looked for, except any that an order of spins or orbitals brings, so the crystal may be unstable against one.", "The hull is built from a list of measured and predicted phases of these elements, in the same method. Most of those were relaxed by a learned potential and then loosely by DFT, which in a few left the potential's cell as it was.", "The energies of the metals with a U, and of O₂, F₂ and Cl₂, each have a shift that is fitted to measured formation enthalpies.", "A label such as F1 counts that element's sites, in the structure's order.", "The formation energy is relative to Cu's fitted energy, tetragonal In and F₂'s fitted energy.", "Our list of phases has no other structure of this formula, so none was compared.", "In our tests on five chlorides and bromides, the gap in r²SCAN with a U was up to 1.5 eV too narrow. We have tested no fluoride, whose gap may be several eV too narrow.", "r²SCAN+U can choose the wrong magnetic order, or give one to a crystal that really has none."], "caution": "Some of these results are doubtful; see the notes after them.", "values": {"formation_energy_eV_per_atom": -2.097, "energy_above_hull_meV_per_atom": 95, "band_gap_eV": 0.11, "gap_is_direct": false, "least_direct_gap_eV": 0.14, "density_g_per_cm3": 4.83, "volume_Å3_per_atom": 13.6, "magnetic_order": "ferromagnetic", "kind_of_order_is_decided_in_this_method": true, "net_moment_μB_per_formula_unit": 1.0, "dimensions_of_bonding": 3, "is_polar": false, "nearest_neighbours_Å": {"Cu–F": 1.99, "In–F": 2.08}, "neighbours": {"Cu": "6 F (2 at 1.99, 2 at 2.08 and 2 at 2.37 Å) [CuF₆ octahedron, uneven bonds, angles 76 to 98°]", "In": "6 F (4 at 2.08 and 2 at 2.11 Å) [InF₆ octahedron, angles 82 to 98°]", "F1": "2 Cu at 2.08 Å and 1 In at 2.11 Å", "F2": "2 Cu at 1.99 and 2.37 Å and 1 In at 2.08 Å"}, "shortest_distances_of_other_pairs_Å": {"Cu–Cu": 3.25, "Cu–In": 3.31}, "lowest_mixture_of_other_formulas": [{"formula": "CuF2", "space_group": "P2_1/c", "share_of_atoms": 0.5, "formation_energy_eV_per_atom": -1.878, "structure_is_from": "the Materials Project"}, {"formula": "InF3", "space_group": "R-3c", "share_of_atoms": 0.444, "formation_energy_eV_per_atom": -2.82, "structure_is_from": "the Materials Project"}, {"formula": "Cu", "share_of_atoms": 0.056}], "energy_above_that_mixture_meV_per_atom": 95}, "structure": {"cell": {"a": 4.756, "b": 5.769, "c": 8.92}, "sites": [["Cu", "4e", 0, 0, 0.1824], ["In", "2c", 0, 0.5, 0], ["F", "4g", 0.1815, 0.1665, 0], ["F", "8h", 0.2496, 0.1454, 0.334]], "relaxed_in": "r²SCAN+U (U = 3 eV on Cu)", "before_relaxation": {"source": "a calculated one from the Alexandria database", "space_group": "Pnnm", "cell": {"a": 4.896, "b": 5.95, "c": 8.96}, "sites": [["Cu", "4e", 0, 0, 0.1822], ["In", "2c", 0, 0.5, 0], ["F", "4g", 0.1732, 0.1676, 0], ["F", "8h", 0.2487, 0.1384, 0.3328]]}}, "notes_on_the_results": {"notes": ["The lowest calculated mixture of competing phases rests on the fitted energy of Cu, with which that metal's compounds are usually off by 0.1 eV for each of its atoms, and seldom by over 0.3. Alloys and other metal-rich compounds of Cu are left out in r²SCAN+U, and one of them might lower the mixture.", "Occupations of the d shells' natural orbitals, out of 1 for each spin, with U = 3 eV on Cu: Cu, majority 1.00 × 3, 0.99 × 2 and minority 1.00 × 3, 0.99, 0.58.", "The electrons with a U may settle in several states, and this is the lowest that a search found in this cell.", "The band gap is indirect, from the zone-boundary point k = (0, 0.5, 0.5) to the zone-boundary point k = (0.5, 0, 0.5). Both edges of the gap belong to the minority spin. The least direct gap within one spin lies at the zone-boundary point k = (0, 0.5, 0.5). Here k is in the reciprocal axes of the conventional cell."]}, "run_times": {"relaxation_and_ground_state": ["The learned potential PET-MAD, first guess at the structure, which DFT may not use (18 atoms): 10 s on 4 vCPUs (AMD EPYC).", "r²SCAN+U single point, 11 runs (18 atoms): from 10 s (90 k-points, light settings) to 35 s (90 k-points, spin-polarised, light settings) on 4 vCPUs (AMD EPYC), summing to 3.6 min.", "r²SCAN+U single point, 17 runs (spin-polarised): from 11 s (18 atoms, 90 k-points, light settings) to 54 s (36 atoms, 96 k-points) on 16 vCPUs (AMD EPYC), summing to 6.0 min.", "r²SCAN+U search for the lowest filling of the orbitals, 2 runs (18 atoms, 12 k-points, spin-polarised, light settings): 11 to 14 s each on 4 vCPUs (AMD EPYC).", "r²SCAN+U relaxation (18 atoms, 90 k-points, spin-polarised, 6 steps): 24 s on 16 vCPUs (AMD EPYC).", "r²SCAN+U single point with band energies, 2 runs (18 atoms, 192 k-points, spin-polarised): 20 s (bands at 36 k-points) and 31 s (bands at 111 k-points) on 16 vCPUs (AMD EPYC).", "Together these used 2.2 vCPU-hours."]}}